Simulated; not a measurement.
{"formula": "AcFeTeO6", "space_group": "P-31c", "property": "band gap", "method": {"name": "HSE06, without phonons or spin–orbit coupling, but for the values that name the coupling", "program": "dft", "known_error": "In our tests on 44 magnetic insulators of 3d metals, HSE06 missed the measured gap, mostly an edge of absorption, by 0.7 eV on average, and was usually too wide."}, "notes": ["Whether the gap is direct is judged in the zone of the magnetic cell, which is twice as large as the crystal's primitive cell and folds its bands.", "Excitations within a partly filled d shell can absorb light far below this gap.", "That is with the moments along c, and is only an estimate, since a magnet's band edges may be other states in the two methods.", "The remaining notes are on the crystal's structure and ground state.", "r²SCAN+U can choose the wrong magnetic order, or give one to a crystal that really has none."], "values": {"band_gap_eV": 3.74, "gap_type": "indirect", "least_direct_gap_eV": 3.82, "band_gap_with_spin_orbit_eV": 3.73, "sizes_of_the_largest_moments_within_atomic_spheres_μB": {"Fe": 4.06}}, "structure": {"cell": {"a": 5.25, "c": 10.739}, "sites": [["Fe", "2c", "1/3", "2/3", 0.25], ["Ac", "2b", 0, 0, 0], ["Te", "2d", "2/3", "1/3", 0.25], ["O", "12i", 0.0143, 0.3852, 0.6477]], "relaxed_in": "r²SCAN+U (U = 2.5 eV on Fe)", "starting_structure": "a guess, made by putting other elements into another crystal's structure, and relaxing or resizing it with learned potentials"}, "ground_state": {"method": "r²SCAN+U", "program": "dft", "energy_above_hull_meV_per_atom": 0, "band_gap_eV": 2.7, "band_gap_with_spin_orbit_eV": 2.69, "magnetic_order": "antiferromagnetic"}, "notes_on_the_results": {"notes": ["The gap with spin–orbit coupling is HSE06's, less the 0.01 eV that the coupling takes from the gap in r²SCAN+U on this structure."]}, "run_times": {"this_property": ["HSE06 single point with band energies (36 atoms, 8 k-points, bands at 3 k-points, spin-polarised): 2.6 min on 32 vCPUs (Intel Xeon)."]}}